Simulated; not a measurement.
{"formula": "Ti3CoZn", "space_group": "P2_1/m", "property": "electric field gradients and quadrupole couplings", "method": {"name": "r²SCAN", "program": "dft", "known_error": "In our tests on 74 crystals, none a known magnet or with a U, 83 quadrupole couplings lay typically 10% from the measured ones, but small ones can be far off, and in four salts with nearly degenerate d orbitals Fe's Mössbauer splittings were mostly 1.6 to 3 times too large."}, "notes": ["The gradients are for atoms at rest. Vzz is the tensor's principal value of largest size. A coupling is the size of eQVzz/h, for the isotope's tabulated quadrupole moment Q (Stone, IAEA, INDC(NDS)-0833, 2021). A site's number counts its element's sites in the structure's order.", "The gradients are those of the magnetic state, whose order, uneven filling of the orbitals or slight distortion can give a site a gradient or an asymmetry that the structure's symmetry forbids. Where it makes a site's atoms differ, the largest is given. An NQR line leaves out the hyperfine field of that order, which would split it.", "The remaining notes are on the crystal's structure and ground state.", "r²SCAN puts the magnetic metals Cr, Fe and Co too low in energy beside many of their compounds, so one that has been made can seem unstable, most of all where that element is among its competing phases.", "r²SCAN can give a metal moments that are too large, or that the real one lacks, and can choose the wrong order."], "caution": "Some of these results are doubtful; see the notes after them.", "structure": {"cell": {"a": 6.526, "b": 3.005, "c": 7.949, "beta": 101.27}, "sites": [["Ti", "2e", 0.1349, 0.25, 0.1323], ["Ti", "2e", 0.6709, 0.25, 0.0894], ["Ti", "2e", 0.8002, 0.25, 0.4953], ["Co", "2e", 0.1081, 0.25, 0.7202], ["Zn", "2e", 0.5239, 0.25, 0.7085]], "relaxed_in": "r²SCAN", "starting_structure": "a calculated one from the Alexandria database"}, "values": {"sites": {"Ti1": {"Vzz_1e21_V_per_m2": -2.27, "asymmetry": 0.94, "isotope": "49Ti", "quadrupole_coupling_size_MHz": 13.5, "highest_NQR_line_MHz": 2.63}, "Ti2": {"Vzz_1e21_V_per_m2": 1.93, "asymmetry": 0.34, "isotope": "49Ti", "quadrupole_coupling_size_MHz": 11.5, "highest_NQR_line_MHz": 2.44}, "Ti3": {"Vzz_1e21_V_per_m2": -2.39, "asymmetry": 0.19, "isotope": "49Ti", "quadrupole_coupling_size_MHz": 14.3, "highest_NQR_line_MHz": 3.05}, "Co": {"Vzz_1e21_V_per_m2": -4.22, "asymmetry": 0.76, "Vzz_axis": "at 76° to its shortest bond (to Ti)", "isotope": "59Co", "quadrupole_coupling_size_MHz": 42.9, "highest_NQR_line_MHz": 8.62}, "Zn": {"Vzz_1e21_V_per_m2": -5.24, "asymmetry": 0.64, "isotope": "67Zn", "quadrupole_coupling_size_MHz": 15.4, "highest_NQR_line_MHz": 4.34}}}, "ground_state": {"method": "r²SCAN", "program": "dft", "energy_above_hull_meV_per_atom": 134, "magnetic_order": "antiferromagnetic"}, "notes_on_the_results": {"notes": ["By Löwdin's projections, Co's d orbitals hold 7.91 electrons, and dxy + dx²−y² − (dxz + dyz)/2 − dz² is −0.06, with z along the axis of Vzz. These counts move charge from anions to cations, so they compare only between sites with like neighbours, and to about 0.03 electron. A positive imbalance makes Vzz more positive, but uneven p orbitals, which aren't counted, often outweigh it.", "At Ti1, Ti2, Ti3 and Zn, a coarser mesh of k-points may change the gradient by up to a quarter, or by 0.04 × 10²¹ V/m² where it is small.", "Where the asymmetry is near 1, Vzz's sign and axis say little."]}, "run_times": {"this_property": ["r²SCAN single point with electric field gradients, 2 runs (20 atoms, spin-polarised): 44 s (300 k-points) and 1.8 min (600 k-points) on 16 vCPUs (AMD EPYC).", "r²SCAN single point (20 atoms, 300 k-points, spin-polarised): 61 s on 16 vCPUs (AMD EPYC).", "Together these used 56 vCPU-minutes."]}}